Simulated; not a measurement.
{"formula": "Ni2MnGa", "space_group": "Fm-3m", "property": "cell", "units": {"volume": "Å³ per atom", "a": "Å"}, "notes": ["A calculated cell leaves out zero-point and thermal expansion, unless its method names them.", "The starting structure is a calculated one from the Materials Project, with 4 atoms in the primitive cell.", "Each ground state has the lowest of a few collinear magnetic orders, which needn't be the real crystal's.", "A method without structure_from relaxed the crystal itself. Its time sums all of its runs on this crystal, with any search of magnetic orders. A method with structure_from starts from that ground state, whose runs its time leaves out, and so does one with relaxed_again_from, which then relaxes the crystal by its own method. Runs on elements and free atoms, which many crystals share, are mostly left out too. Machines differ, so like runs' times can differ severalfold. K-points are counted before symmetry."], "calculated": {"the local density approximation": [{"method": "LDA", "program": "our DFT code", "values": {"volume": 11.21, "a": 5.639}, "magnetic_order": "ferromagnetic", "vCPU_hours": 0.34, "longest_run": "Our DFT code, LDA single point (16 atoms, 256 k-points, spin-polarised, light settings): 56 s on 4 vCPUs (Intel Xeon)"}], "GGAs": [{"method": "AM05", "program": "VASP 6.6.1", "values": {"volume": 11.63, "a": 5.709}, "magnetic_order": "ferromagnetic"}, {"method": "BLYP", "program": "our DFT code", "values": {"volume": 12.83, "a": 5.899}, "magnetic_order": "ferromagnetic", "vCPU_hours": 0.4, "longest_run": "Our DFT code, BLYP relaxation (4 atoms, 9×9×9 k-mesh, spin-polarised, 7 steps): 36 s on 4 vCPUs (Intel Xeon)"}, {"method": "PBE", "program": "our DFT code", "values": {"volume": 12.22, "a": 5.804}, "magnetic_order": "ferromagnetic", "vCPU_hours": 0.35, "longest_run": "Our DFT code, PBE relaxation (4 atoms, 16×16×16 k-mesh, spin-polarised, 4 steps): 75 s on 4 vCPUs (Intel Xeon)"}, {"method": "PBEsol", "program": "our DFT code", "values": {"volume": 11.64, "a": 5.711}, "magnetic_order": "ferromagnetic", "vCPU_hours": 0.47, "longest_run": "Our DFT code, PBEsol single point (16 atoms, 256 k-points, spin-polarised, light settings): 61 s on 4 vCPUs (Intel Xeon)"}, {"method": "revPBE", "program": "our DFT code", "values": {"volume": 12.51, "a": 5.849}, "magnetic_order": "ferromagnetic", "vCPU_hours": 0.35, "longest_run": "Our DFT code, revPBE single point (8 atoms, 864 k-points, spin-polarised): 44 s on 4 vCPUs (Intel Xeon)"}, {"method": "RPBE", "program": "our DFT code", "values": {"volume": 12.62, "a": 5.867}, "magnetic_order": "ferromagnetic", "vCPU_hours": 0.4, "longest_run": "Our DFT code, RPBE single point (16 atoms, 256 k-points, spin-polarised, light settings): 42 s on 4 vCPUs (Intel Xeon)"}], "GGAs with dispersion forces": [{"method": "BEEF-vdW", "program": "VASP 6.6.1", "values": {"volume": 12.51, "a": 5.85}, "magnetic_order": "ferromagnetic"}, {"method": "optB86b-vdW", "program": "VASP 6.6.1", "values": {"volume": 11.94, "a": 5.759}, "magnetic_order": "ferromagnetic"}, {"method": "optB88-vdW", "program": "VASP 6.6.1", "values": {"volume": 12.17, "a": 5.796}, "magnetic_order": "ferromagnetic"}, {"method": "PBE+D3", "program": "our DFT code", "values": {"volume": 11.81, "a": 5.739}, "magnetic_order": "ferromagnetic", "vCPU_hours": 0.31, "longest_run": "Our DFT code, PBE+D3 single point with band energies (4 atoms, 16×16×16 k-mesh, bands at 145 k-points, spin-polarised): 37 s on 4 vCPUs (Intel Xeon)"}, {"method": "rev-vdW-DF2", "program": "VASP 6.6.1", "values": {"volume": 11.98, "a": 5.766}, "magnetic_order": "ferromagnetic"}, {"method": "revPBE+D3", "program": "our DFT code", "values": {"volume": 11.7, "a": 5.72}, "magnetic_order": "ferromagnetic", "vCPU_hours": 0.34, "longest_run": "Our DFT code, revPBE+D3 relaxation (4 atoms, 17×17×17 k-mesh, spin-polarised, 4 steps): 46 s on 4 vCPUs (AMD EPYC)"}, {"method": "rVV10", "program": "VASP 6.6.1", "values": {"volume": 12.35, "a": 5.825}, "magnetic_order": "ferromagnetic"}, {"method": "vdW-DF-cx", "program": "VASP 6.6.1", "values": {"volume": 11.77, "a": 5.732}, "magnetic_order": "ferromagnetic"}, {"method": "vdW-DF2", "program": "VASP 6.6.1", "values": {"volume": 13.19, "a": 5.954}, "magnetic_order": "ferromagnetic"}, {"method": "vdW-DF3-opt2", "program": "VASP 6.6.1", "values": {"volume": 11.93, "a": 5.758}, "magnetic_order": "ferromagnetic"}], "meta-GGAs": [{"method": "LAK", "program": "VASP 6.6.1", "values": {"volume": 12.81, "a": 5.895}, "magnetic_order": "ferromagnetic"}, {"method": "MS2", "program": "VASP 6.6.1", "notes": ["In our tests on magnetic metals, MS2's runs in VASP on one structure settled in states up to 0.17 eV per atom apart."], "values": {"volume": 11.92, "a": 5.756}, "magnetic_order": "ferromagnetic"}, {"method": "OFR2", "program": "VASP 6.6.1", "values": {"volume": 11.74, "a": 5.727}, "magnetic_order": "ferromagnetic"}, {"method": "r²SCAN", "program": "our DFT code", "values": {"volume": 12.0, "a": 5.769}, "magnetic_order": "ferromagnetic", "vCPU_hours": 1.3, "longest_run": "Our DFT code, r²SCAN relaxation (16 atoms, 256 k-points, spin-polarised, 5 steps): 91 s on 16 vCPUs (Intel Xeon)"}, {"method": "r²SCAN", "program": "VASP 6.6.1", "values": {"volume": 12.0, "a": 5.77}, "magnetic_order": "ferromagnetic"}, {"method": "r²SCAN+D3", "program": "our DFT code", "values": {"volume": 11.81, "a": 5.739}, "magnetic_order": "ferromagnetic", "vCPU_hours": 0.99, "longest_run": "Our DFT code, r²SCAN+D3 relaxation (16 atoms, 256 k-points, spin-polarised, 5 steps): 56 s on 16 vCPUs (AMD EPYC)"}, {"method": "r²SCAN+D4", "program": "our DFT code", "values": {"volume": 11.87, "a": 5.748}, "magnetic_order": "ferromagnetic", "vCPU_hours": 0.72, "longest_run": "Our DFT code, r²SCAN+D4 single point (8 atoms, 864 k-points, spin-polarised): 45 s on 4 vCPUs (Intel Xeon)"}, {"method": "r²SCAN+rVV10", "program": "our DFT code", "values": {"volume": 11.86, "a": 5.747}, "magnetic_order": "ferromagnetic", "vCPU_hours": 1.5, "longest_run": "Our DFT code, r²SCAN+rVV10 relaxation (16 atoms, 256 k-points, spin-polarised, 5 steps): 1.8 min on 16 vCPUs (Intel Xeon)"}], "hybrid functionals": [{"method": "B3LYP", "program": "our DFT code", "values": {"volume": 12.89, "a": 5.908}, "magnetic_order": "ferromagnetic", "vCPU_hours": 13, "longest_run": "Our DFT code, B3LYP relaxation (8 atoms, 256 k-points, spin-polarised, 5 steps): 23 min on 16 vCPUs (Intel Xeon)"}, {"method": "HSE06", "program": "our DFT code", "values": {"volume": 12.6, "a": 5.863}, "magnetic_order": "ferromagnetic", "vCPU_hours": 11, "longest_run": "Our DFT code, HSE06 relaxation (8 atoms, 256 k-points, spin-polarised, 6 steps): 26 min on 16 vCPUs (Intel Xeon)"}, {"method": "HSE06+D3", "program": "our DFT code", "values": {"volume": 12.08, "a": 5.781}, "magnetic_order": "ferromagnetic", "vCPU_hours": 8.9, "longest_run": "Our DFT code, HSE06+D3 relaxation (8 atoms, 256 k-points, spin-polarised, 4 steps): 12 min on 16 vCPUs (AMD EPYC)"}, {"method": "HSEsol", "program": "our DFT code", "values": {"volume": 12.16, "a": 5.794}, "magnetic_order": "ferromagnetic", "vCPU_hours": 6.7, "longest_run": "Our DFT code, HSEsol relaxation (8 atoms, 256 k-points, spin-polarised, 5 steps): 7.0 min on 16 vCPUs (AMD EPYC)"}, {"method": "PBE0", "program": "our DFT code", "values": {"volume": 12.57, "a": 5.859}, "magnetic_order": "ferromagnetic", "vCPU_hours": 13, "longest_run": "Our DFT code, PBE0 relaxation (8 atoms, 256 k-points, spin-polarised, 5 steps): 20 min on 16 vCPUs (AMD EPYC)"}, {"method": "r²SCAN0", "program": "our DFT code", "values": {"volume": 12.42, "a": 5.835}, "magnetic_order": "ferromagnetic", "vCPU_hours": 15, "longest_run": "Our DFT code, r²SCAN0 relaxation (8 atoms, 256 k-points, spin-polarised, 4 steps): 24 min on 16 vCPUs (Intel Xeon)"}, {"method": "r²SCANh", "program": "our DFT code", "values": {"volume": 12.32, "a": 5.82}, "magnetic_order": "ferromagnetic", "vCPU_hours": 13, "longest_run": "Our DFT code, r²SCANh relaxation (8 atoms, 256 k-points, spin-polarised, 5 steps): 26 min on 16 vCPUs (AMD EPYC)"}]}, "without_a_value": [{"methods": ["PBE+U in our DFT code"], "why": "Our set-up doesn't run it: PBE+U's Hubbard U and elements' energies were fitted to oxides, and don't hold in an alloy."}, {"methods": ["SCAN in VASP"], "why": "Our set-up doesn't run it."}, {"methods": ["revTPSS in VASP"], "why": "It gave no result. The electrons settled in another state when the bands were calculated."}, {"methods": ["AFQMC on the volume, on r²SCAN in our DFT code"], "why": "Our set-up doesn't run it: As it's set up here, AFQMC walks closed shells at one k-point, so it takes only an insulator without moments, and this crystal isn't one."}]}